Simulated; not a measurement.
{"formula": "RbMnPu2Se4", "space_group": "Cmcm", "property": "relaxed structure and formation energy", "method": {"name": "r²SCAN+rVV10", "program": "dft", "known_error": "On compounds of Pa to Cm in our tests, with or without rVV10, it missed over 50 measured formation enthalpies by 0.07 to 0.08 eV per atom and 147 volumes by 2.2% on average."}, "notes": ["A learned potential took the relaxation's first steps, and DFT finished it. No distortion of lower symmetry was looked for, except any that an order of spins or orbitals brings, so the crystal may be unstable against one.", "The values with spin–orbit coupling rest on a further run, with no atom moved and the spins started along c. All the others leave it out. With Pa to Cm we haven't tested the coupling's effect on the formation energy against measurement, and it can differ much between functionals and between programs.", "The hull is built from a list of measured and predicted phases of these elements, in the same method. Most of those were relaxed by a learned potential and then loosely by DFT, which in a few left the potential's cell as it was.", "In our tests the cohesive energies of 22 transition metals missed by 0.4 eV per atom on average, and a compound carries its elements' errors in proportion.", "In our tests the cohesive energies of Th to Cm missed by up to 1 eV per atom.", "The density takes Pu's mass number as 244.", "The states at the Fermi level are averaged over about 0.1 eV.", "A label such as Se1 counts that element's sites, in the structure's order.", "Our list of phases has no other structure of this formula, so none was compared.", "A partly filled 5f shell has several states in r²SCAN, and a calculation can end in one that is up to 0.1 eV per atom above the lowest, with another gap and another ranking of the magnetic orders. In our tests, r²SCAN's volumes for metals with moments on plutonium ran from 6% too small to 10% too large.", "The moments on plutonium are the spins alone, without the orbital moment, which opposes the spin and is usually as large or larger. The real moments on plutonium, and their order, may be quite different, and in many such metals they vanish. With five 5f electrons plutonium's real moment is about 1 μB at most, and with six it is zero, so a larger spin here doesn't mean a larger real moment.", "Plutonium has no stable isotope, so this crystal is radioactive.", "DFT can miss strong correlation in the 5f bands of plutonium, so the real states at the Fermi level may be quite different.", "Without a U, r²SCAN+rVV10 can turn an insulating sulfide or selenide with moments into a metal, as r²SCAN did GaV₄S₈ in our tests, though most such metals had no gap in HSE06 either.", "r²SCAN+rVV10 can give a metal moments that are too large, or that the real one lacks, and can choose the wrong order."], "caution": "Some of these results are doubtful; see the notes after them.", "structure": {"cell": {"a": 4.247, "b": 14.595, "c": 14.624}, "sites": [["Rb", "4c", 0, 0.1099, 0.25], ["Mn", "4c", 0, 0.8372, 0.25], ["Pu", "8f", 0, 0.3691, 0.0551], ["Se", "4a", 0, 0, 0], ["Se", "4c", 0, 0.4315, 0.25], ["Se", "8f", 0, 0.2607, 0.6117]], "relaxed_in": "r²SCAN+rVV10", "before_relaxation": {"source": "a calculated one from the Alexandria database", "space_group": "Cmcm", "cell": {"a": 4.209, "b": 14.606, "c": 14.585}, "sites": [["Rb", "4c", 0, 0.1083, 0.25], ["Mn", "4c", 0, 0.8342, 0.25], ["Pu", "8f", 0, 0.3681, 0.0577], ["Se", "4a", 0, 0, 0], ["Se", "4c", 0, 0.4286, 0.25], ["Se", "8f", 0, 0.2608, 0.609]]}}, "values": {"formation_energy_eV_per_atom": -1.624, "energy_above_hull_meV_per_atom": 37, "cohesive_energy_eV_per_atom": 4.44, "band_gap_eV": 0.0, "states_at_fermi_level_per_eV_per_atom": 0.7, "unenhanced_sommerfeld_coefficient_mJ_per_K2_per_mol_of_atoms": 1.65, "density_g_per_cm3": 6.92, "volume_Å3_per_atom": 28.33, "magnetic_order": "ferrimagnetic", "kind_of_order_is_decided_in_this_method": true, "net_moment_μB_per_formula_unit": 6.0, "formation_energy_with_spin_orbit_eV_per_atom": -1.589, "band_gap_with_spin_orbit_eV": 0.0, "states_at_fermi_level_with_spin_orbit_per_eV_per_atom": 0.89, "dimensions_of_bonding": 3, "is_polar": false, "nearest_neighbours_Å": {"Mn–Se": 2.48, "Pu–Se": 2.91, "Rb–Se": 3.36}, "neighbours": {"Rb": "8 Se (2 at 3.36, 4 at 3.49 and 2 at 3.99 Å) and 3 Mn (2 at 3.94 and 1 at 3.98 Å) [1 more Se at 4.69 Å]", "Mn": "4 Se (2 at 2.48 and 2 at 2.53 Å) [MnSe₄ tetrahedron]", "Pu": "6 Se at 2.91 to 2.99 Å [PuSe₆ octahedron, angles 83 to 97°]", "Se1": "4 Pu at 2.97 Å and 2 Rb at 3.99 Å", "Se2": "2 Mn at 2.53 Å (114° apart), 2 Pu at 2.99 Å and 2 Rb at 3.36 Å", "Se3": "1 Mn at 2.48 Å, 3 Pu (1 at 2.91 and 2 at 2.96 Å) and 2 Rb at 3.49 Å"}, "shortest_distances_of_other_pairs_Å": {"Mn–Pu": 3.59}, "lowest_mixture_of_other_formulas": [{"formula": "Pu3Se4", "space_group": "I-43d", "share_of_atoms": 0.438, "formation_energy_eV_per_atom": -1.984, "structure_is_from": "the Materials Project"}, {"formula": "Rb2Mn3Se4", "space_group": "Ibam", "share_of_atoms": 0.281, "formation_energy_eV_per_atom": -1.199, "structure_is_from": "the Materials Project"}, {"formula": "RbPuSe2", "space_group": "R-3m", "share_of_atoms": 0.25, "formation_energy_eV_per_atom": -1.82, "structure_is_by_analogy": true}, {"formula": "Mn", "share_of_atoms": 0.031}], "energy_above_that_mixture_meV_per_atom": 37}, "notes_on_the_results": {"notes": ["Through its 4 Se, Mn shares edges with 4 Pu, and corners with 2 Mn (Mn–Se–Mn 114°) and 2 Pu. Through its 6 Se, Pu shares edges with 2 Mn and 5 Pu, and corners with 1 Mn and 3 Pu (Pu–Se–Pu 145 to 180°). That count leaves out Rb.", "The formation energy is relative to bcc Rb, antiferromagnetic δ-Mn (lower in r²SCAN+rVV10 than its usual form), distorted δ-Pu (not its usual form, antiferromagnetic in r²SCAN+rVV10, unlike the real metal) and trigonal Se.", "Spin–orbit coupling's change in the states at the Fermi level is so large that it may come from a sharp peak in the density of states, and is then unreliable."]}, "run_times": {"relaxation_and_ground_state": ["The learned potential PET-OMat, first guess at the structure, which DFT may not use (16 atoms): 15 s on 4 vCPUs (AMD EPYC).", "r²SCAN+rVV10 single point (16 atoms, 24 k-points, spin-polarised): 75 s on 4 vCPUs (AMD EPYC).", "r²SCAN+rVV10 single point, 24 runs (spin-polarised): from 53 s to 21 min (both of those: 32 atoms, 48 k-points, light settings) on 16 vCPUs, summing to 1.7 h.", "r²SCAN+rVV10 relaxation, 4 runs (spin-polarised): from 4.8 min (16 atoms, 96 k-points, 7 steps) to 13 min (32 atoms, 24 k-points, 6 steps) on 16 vCPUs, summing to 34 min.", "r²SCAN+rVV10 single point with band energies, 2 runs (16 atoms, 192 k-points, spin-polarised): 2.2 min (bands at 8 k-points) and 3.9 min (bands at 130 k-points) on 16 vCPUs (AMD EPYC).", "r²SCAN+rVV10 single point with density of states (16 atoms, 40 k-points, 320-point k-mesh for the density of states, spin-polarised): 1.9 min on 16 vCPUs (Intel Xeon).", "r²SCAN+rVV10+SOC single point with density of states (16 atoms, 40 k-points, 320-point k-mesh for the density of states): 12 min on 16 vCPUs (AMD EPYC).", "Together these used 42 vCPU-hours."]}}